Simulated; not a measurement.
{"formula": "KEu(SeO4)2", "space_group": "P-1", "property": "relaxed structure and formation energy", "method": {"name": "r²SCAN", "program": "dft", "known_error": "On oxides and halides in our tests, it missed measured formation enthalpies by 0.07 eV per atom and volumes by 1% on average. Its competing phases and elements may have used any of our builds. Put on one zero, their energies agreed within 0.13 meV per atom in nine of ten, but about one magnetic run in fifty ended in another state."}, "notes": ["A learned potential took the relaxation's first steps, and DFT finished it. No distortion of lower symmetry was looked for, except any that an order of spins or orbitals brings, so the crystal may be unstable against one.", "The hull is built from a list of measured and predicted phases of these elements, in the same method. Most of those were relaxed by a learned potential and then loosely by DFT, which in a few left the potential's cell as it was.", "A label such as Se1 counts that element's sites, in the structure's order.", "Our list of phases has no other structure of this formula, so none was compared.", "r²SCAN puts Eu's filled 4f levels too high, which narrows the gap of a compound of divalent Eu or closes it, and its volume can be 5% too small. It also binds trivalent Eu too weakly, by about 0.6 eV for each Eu atom beyond its usual error, in our test against measurement.", "Beside the open 4f shell of trivalent Ce, Eu or Yb, the gap in r²SCAN usually opens at the 4f levels, and was 4 to 8 times too narrow in our tests on five oxides.", "r²SCAN can choose the wrong magnetic order, or give one to a crystal that really has none."], "caution": "Some of these results are doubtful; see the notes after them.", "structure": {"cell": {"a": 5.758, "b": 7.042, "c": 8.798, "alpha": 95.02, "beta": 91.84, "gamma": 88.89}, "sites": [["K", "2i", 0.2471, 0.3531, 0.3054], ["Eu", "2i", 0.2077, 0.2046, 0.7776], ["Se", "2i", 0.2587, 0.8342, 0.4332], ["Se", "2i", 0.2742, 0.7175, 0.9498], ["O", "2i", 0.0298, 0.6939, 0.4342], ["O", "2i", 0.1148, 0.657, 0.0892], ["O", "2i", 0.1776, 0.9832, 0.3081], ["O", "2i", 0.195, 0.9317, 0.9094], ["O", "2i", 0.239, 0.5662, 0.7981], ["O", "2i", 0.3209, 0.934, 0.6041], ["O", "2i", 0.4484, 0.2827, 0.9965], ["O", "2i", 0.4829, 0.6982, 0.3773]], "relaxed_in": "r²SCAN", "before_relaxation": {"source": "a guess, made by putting other elements into another crystal's structure, and relaxing or resizing it with learned potentials", "space_group": "P-1", "cell": {"a": 5.753, "b": 7.184, "c": 9.116, "alpha": 95.62, "beta": 90.87, "gamma": 90.83}, "sites": [["K", "2i", 0.23, 0.3574, 0.3034], ["Eu", "2i", 0.2124, 0.1938, 0.7771], ["Se", "2i", 0.2523, 0.8372, 0.4274], ["Se", "2i", 0.2734, 0.7184, 0.9516], ["O", "2i", 0.0216, 0.6929, 0.4257], ["O", "2i", 0.101, 0.6689, 0.0865], ["O", "2i", 0.1734, 0.9864, 0.3095], ["O", "2i", 0.1877, 0.9144, 0.8906], ["O", "2i", 0.2634, 0.553, 0.8127], ["O", "2i", 0.3135, 0.9344, 0.5935], ["O", "2i", 0.4545, 0.2579, 0.9868], ["O", "2i", 0.4735, 0.7068, 0.3675]]}}, "values": {"formation_energy_eV_per_atom": -1.553, "energy_above_hull_meV_per_atom": 0, "cohesive_energy_eV_per_atom": 4.12, "band_gap_eV": 0.54, "gap_is_direct": false, "least_direct_gap_eV": 0.56, "density_g_per_cm3": 4.46, "volume_Å3_per_atom": 14.8, "magnetic_order": "ferromagnetic", "kind_of_order_is_decided_in_this_method": false, "net_moment_μB_per_formula_unit": 6.0, "dimensions_of_bonding": 3, "is_polar": false, "nearest_neighbours_Å": {"Se–O": 1.63, "Eu–O": 2.33, "K–O": 2.65}, "neighbours": {"K": "10 O at 2.65 to 3.30 Å [1 more O at 3.65 Å]", "Eu": "8 O at 2.33 to 2.66 Å", "Se1 and Se2": "4 O at 1.63 to 1.66 Å [SeO₄ tetrahedron, angles 103 to 115°]", "O1 and O5": "1 Se at 1.64 to 1.66 Å, 1 Eu at 2.43 to 2.55 Å and 2 K at 2.85 to 3.20 Å", "O2, O6 and O7": "1 Se at 1.64 to 1.65 Å, 1 Eu at 2.37 to 2.43 Å and 1 K at 2.99 to 3.30 Å", "O3": "1 Se at 1.64 Å, 1 K at 2.65 Å and 1 Eu at 2.66 Å", "O4": "1 Se at 1.63 Å and 1 Eu at 2.33 Å", "O8": "1 Se at 1.65 Å, 1 Eu at 2.42 Å and 2 K at 2.82 and 3.20 Å"}, "shortest_distances_of_other_pairs_Å": {"K–Se": 3.48}, "lowest_mixture_of_other_formulas": [{"formula": "Eu2(SeO4)3", "space_group": "R-3c", "share_of_atoms": 0.708, "formation_energy_eV_per_atom": -1.494, "structure_is_by_analogy": true}, {"formula": "K2SeO4", "space_group": "Pnma", "share_of_atoms": 0.292, "formation_energy_eV_per_atom": -1.55, "structure_is_from": "the Materials Project"}], "energy_above_that_mixture_meV_per_atom": -43}, "notes_on_the_results": {"notes": ["The lowest orders that were compared lie within 1 meV per magnetic atom of each other, so in this method the crystal would order only below about 10 K, if at all, unless other pairs of spins couple more strongly.", "Through its 8 O, Eu shares an edge with 1 Se, and corners with 6 Se. Through its 4 O, Se1 shares an edge with 1 Eu, and corners with 2 Eu. Through its 4 O, Se2 shares corners with 4 Eu. That count leaves out K.", "The formation energy is relative to bcc K, distorted bcc Eu (antiferromagnetic in r²SCAN), trigonal Se and O₂ molecules.", "Its Eu has a moment of about 6 μB, which marks it as trivalent, or nearly so. The real trivalent ion has no moment in its ground state, since its orbital moment, which is left out here, cancels its spin. r²SCAN also puts its one empty majority-spin 4f level at or just above the Fermi level, which closes any real gap or makes it far too narrow.", "The magnetic order is undecided, since the lowest states are too close to rank with confidence.", "The band gap is indirect, from the zone-boundary point k = (0.5, 0.5, −0.5) to the zone-boundary point k = (0, 0, 0.5). Both edges of the gap belong to the majority spin. The least direct gap within one spin lies at a point near k = (0.04, 0.26, 0.34). Here k is in the reciprocal axes of the conventional cell."]}, "run_times": {"relaxation_and_ground_state": ["The learned potential PET-OMat, first guess at the structure, which DFT may not use (24 atoms): 13 s on 4 vCPUs (AMD EPYC).", "r²SCAN single point, 26 runs (spin-polarised): from 12 s (24 atoms, 60 k-points, light settings) to 86 s (48 atoms, 30 k-points, light settings) on 16 vCPUs, summing to 16 min.", "r²SCAN relaxation (24 atoms, 60 k-points, spin-polarised, 7 steps): 95 s on 16 vCPUs (Intel Xeon).", "r²SCAN single point with band energies, 2 runs (24 atoms, 120 k-points, spin-polarised): 69 s (bands at 59 k-points) and 82 s (bands at 197 k-points) on 16 vCPUs (Intel Xeon).", "Together these used 5.2 vCPU-hours."]}}